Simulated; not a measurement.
{"formula": "Ir2TiAl", "space_group": "I4/mmm", "property": "orbital make-up of the electronic states", "method": {"name": "r²SCAN, with Löwdin's projections of the states", "program": "our DFT code", "known_error": "In our tests on 61 crystals, our DFT code and VASP agreed within 0.05 eV on a centre and 1 point on a share nine times in ten, but another choice of orbitals often changes a share by 10 to 60% of itself, and typically moves a centre by 0.1 eV, or by 0.3 for an early metal's d and 0.7 for a metal's p."}, "notes": ["Our DFT code projects the states on free atoms' orbitals, made orthogonal by Löwdin's method, and our own script averages over energy, so counts and shares are approximate.", "A shell's centre is the mean energy of the middle 80% of its filled states, over all its element's atoms, and its marks are the means around their 10% and 90% points. Its count includes its share of the bonds, so a formally empty shell has one too.", "Energies are from the Fermi level, and states are counted down to −12 eV, or −17 for Ti 3d and Al 3p. A shell may have gaps between its marks, so its centre is a mean and needn't be a level. Weight in a distant band can pull a mark far out, and the centre too.", "Densities of states are of both spins, and are converged to about 5%, except beside narrow peaks and in dips. Those at the Fermi level are averaged over about 0.1 eV, so beside a steep edge they take in its tail.", "The rest of the states lies in shells that aren't named, such as most elements' outer s, or in no orbital, as between the atoms. Most metals' empty p shells aren't projected on, so their neighbours' counts and shares take in part of that weight.", "These states are calculated without spin–orbit coupling, which would split Ir 5d."], "values": {"filled_shells": {"Ir 5d": {"electrons_per_atom": 8.1, "centre_eV": -3.62, "lower_mark_eV": -5.8, "upper_mark_eV": -1.6}, "Ti 3d": {"electrons_per_atom": 2.8, "centre_eV": -3.3, "lower_mark_eV": -6.1, "upper_mark_eV": -1.0}, "Al 3p": {"electrons_per_atom": 2.4, "centre_eV": -4.53, "lower_mark_eV": -7.3, "upper_mark_eV": -1.4}}, "states_at_the_fermi_level_per_eV_per_atom": 0.22, "mean_states_per_eV_per_atom_in_ranges_from_the_fermi_level": {"−1.5 to 0 eV": 0.35, "−0.3 to 0 eV": 0.22, "0 to 0.3 eV": 0.24, "0 to 1.5 eV": 0.78}, "shares_at_the_fermi_level_percent": {"Ir 5d": 43, "Ti 3d": 34, "Al 3p": 13, "the rest": 11}, "states_at_the_fermi_level_per_eV_per_atom_of_its_element": {"Ir 5d": 0.19, "Ti 3d": 0.3, "Al 3p": 0.11}}, "structure": {"cell": {"a": 4.109, "c": 6.745}, "sites": [["Ir", "4d", 0, 0.5, 0.25], ["Ti", "2a", 0, 0, 0], ["Al", "2b", 0, 0, 0.5]], "relaxed_in": "r²SCAN", "starting_structure": "a calculated one from the Open Quantum Materials Database"}, "ground_state": {"method": "r²SCAN", "program": "our DFT code", "energy_above_hull_meV_per_atom": 0, "magnetic_order": "none"}, "notes_on_the_results": {"notes": ["Within 1.5 eV of the Fermi level the density of states, per eV and atom and averaged over about 0.1 eV, is highest (1.75) at the upper end of that range. Within 1.5 eV of the Fermi level it is lowest (0.22) at −0.15 eV."]}, "run_times": {"this_property": ["Our DFT code, r²SCAN single point with density of states (4 atoms, 11×11×11 k-mesh, 19×19×19 k-mesh for the density of states): 20 s on 4 vCPUs (AMD EPYC)."]}}